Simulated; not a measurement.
{"formula": "BaBiSb", "space_group": "Cmcm", "property": "Mössbauer parameters", "of": {"nucleus": "121Sb"}, "method": {"name": "r²SCAN+rVV10", "program": "dft", "known_error": "In our tests its isomer shifts missed 16 measured ones by 0.5 mm/s on average, and its quadrupole couplings missed 83 measured ones of various elements, three of them Sb's, by 10% in the median."}, "notes": ["The parameters are for atoms at rest. Velocities are for the γ ray of 37.13 keV. The coupling is eQVzz, for the ground level's tabulated quadrupole moment Q of −543 mb (Stone, IAEA, INDC(NDS)-0833, 2021).", "The isomer shift is against InSb, from the density at the nucleus by a straight line that is fitted to the measured shifts of 16 sites. In our tests that line put InSb itself at +0.47 mm/s, and not at zero. How well it ranks similar crystals hasn't been tested.", "Spin–orbit coupling is left out, which can move the gradients at and beside Bi and Sb. In our tests it moved some heavy elements' by next to nothing, and Bi's in Bi₂Se₃ by over half."], "structure": {"cell": {"a": 5.001, "b": 19.223, "c": 4.475}, "sites": [["Ba", "4c", 0, 0.1046, 0.25], ["Bi", "4c", 0, 0.7425, 0.25], ["Sb", "4c", 0, 0.4512, 0.25]], "relaxed_in": "r²SCAN+rVV10", "starting_structure": "a calculated one from the Alexandria database"}, "values": {"sites": {"Sb": {"isomer_shift_mm_per_s": -1.01, "quadrupole_coupling_mm_per_s": 19.56, "Vzz_1e21_V_per_m2": -44.6, "asymmetry": 0.22, "Vzz_axis": "along a"}}}, "ground_state": {"method": "r²SCAN+rVV10", "program": "dft", "energy_above_hull_meV_per_atom": 27, "magnetic_order": "none"}, "notes_on_the_results": {"notes": ["By Löwdin's projections, Sb's valence shell holds 1.62 s and 3.41 p electrons, of which the p orbital along the axis of Vzz holds 1.43 electrons, and the two across it 0.99 each on average. These counts move charge from anions to cations, so they compare only between sites with like neighbours, and to about 0.03 electron. In our tests such counts followed large changes of a gradient, but not always those of about 10%. In a few test crystals an s electron was worth about −19 mm/s of shift, and a p electron +1.", "The remaining notes are on the crystal's structure and ground state.", "The crystal lies 27 meV per atom above another structure of this formula, one built by analogy with a form of PuBiSb, in space group P2_1/m.", "Spin–orbit coupling takes the ground state's density of states at the Fermi level from 0.26 to 0.39 per eV per atom."]}, "run_times": {"this_property": ["r²SCAN+rVV10 single point with electric field gradients, 2 runs (6 atoms): 11 s (880 k-points) and 20 s (1,872 k-points) on 16 vCPUs (AMD EPYC).", "r²SCAN+rVV10 single point (6 atoms, 432 k-points): 29 s on 4 vCPUs (AMD EPYC).", "Together these used 10 vCPU-minutes."]}}